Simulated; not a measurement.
{"material": "amorphous La₀.₆Ta₀.₄O₁.₉ on GaN", "family": "amorphous insulators on GaN and silicon carbide", "design": {"channel": "GaN", "host": "La", "guest": "Ta", "share": 0.4, "nitrogen": 0}, "what": "band alignment of amorphous La₀.₆Ta₀.₄O₁.₉ on GaN(0001)", "method": "The line-up is the mean of 10 stacks in r²SCAN, and the insulator's edges are the median of 6 vibrating cells in dielectric-dependent PBE0. All were quenched with the learned potential PET-MAD. The channel's edges are HSE06's, with spin–orbit coupling. The code is our DFT code, but for the channel's lattice and spin–orbit shift and the permittivity, which are VASP's. The interfaces are abrupt, with no interlayer. A stack has a gap if r²SCAN gives it over 0.3 eV at its one k-point. The others are averaged in, and the barriers are unsound if they are the majority. The optical permittivity is from r²SCAN in VASP.", "check_against_measurements": {"summary": "Barriers for holes were compared with 18 photoemission values from three groups, mostly of simple oxides on GaN. A change of insulator within one group's values was 0.63 eV off, against 1.03 eV for predicting no change, but among the metal oxides alone it was hardly better than predicting no change. Barriers for electrons failed the same check (1.6 eV off, no better than no change), and oxynitrides, the interface's own dipole and the other properties are unchecked.", "properties": {"barrier for holes": {"bar": "missed, with an error in a change of 0.63 eV, where 0.5 was allowed and predicting no change gives 1.03", "least_change_taken_as_resolved": "0.65 eV"}}, "failed": {"barrier for electrons": "an error in a change of 1.63 eV, against a bar of 0.50 and 1.60 for predicting no change"}}, "known_limit": "Against 12 measured cases on GaN and SiC, ten of this method's conduction edges were within about 0.8 eV, as often high as low. MgO's was about 3 eV too low, and that of an oxide of Al and Ti 1.5 eV too high. So a change in the barrier for electrons between insulators was no better than predicting none.", "caveats": ["By our own rule, a cell is partly crystallised if its cations' strongest Bragg peak is over half a perfect crystal's. Glassy ones have 0.15 to 0.4 of it, and some lie between.", "The hybrid's gaps of these glasses can miss those of real films by about 2 eV either way. Silica's is 9.9 eV against a measured 8.9 (Afanas'ev and Stesmans, 2000), and MgO's barriers on GaN are 2.3 eV for holes and 0.1 for electrons, against a measured 1.2 and 2.8 (Supardan and colleagues, 2019)."], "against_photoemission": "This very pair wasn't compared. In the check's La₂O₃ on GaN, the barrier for holes is 0.97 eV below one group's measured value. This design may miss by another amount.", "percent_of_stacks_with_a_gap": 100.0, "channel_gap_ev": 3.154, "values": {"electron_barrier_ev": 1.873, "hole_barrier_ev": 0.847, "insulator_gap_ev": 5.874, "density_g_cm3": 6.863, "optical_permittivity": 4.043}, "standard_errors_of_sampling": {"electron_barrier_ev": 0.142, "hole_barrier_ev": 0.127, "insulator_gap_ev": 0.12, "density_g_cm3": 0.119, "optical_permittivity": 0.077}, "partly_crystallised_but_counted_with_the_rest": {"stacks": "0 of 10", "cells_of_the_glass": "1 of 6"}, "definitions": "The barrier for holes is the channel's valence edge less the insulator's, and that for electrons is the insulator's conduction edge less the channel's. By our own rule, the glass's valence edge passes over one filled level for every 20 anions, which in oxides usually puts it 0.2 to 0.7 eV under the highest, and with nitrogen can put it further. Its conduction edge passes over up to as many empty levels that are spread over fewer than ten atoms.", "run_times": ["r²SCAN and HSE06 on the channel's crystal in our DFT code (4 atoms): 11 s on 16 vCPUs (Intel Xeon).", "melt, quench and vibrations of the glass with PET-MAD, 6 runs (93 atoms): 707 to 1,874 s each on 4 vCPUs (AMD EPYC, Intel Xeon).", "r²SCAN relaxation of the glass in our DFT code, 6 runs (93 atoms): 169 to 746 s each on 16 vCPUs (AMD EPYC, Intel Xeon).", "levels of the glass in our DFT code, once with HSE06 and twice with dielectric-dependent PBE0, 6 runs (93 atoms): 213 to 417 s each on 16 vCPUs (AMD EPYC, Intel Xeon).", "melt and quench of the insulator on the channel with PET-MAD, 10 runs (276 atoms): 1,162 to 3,783 s each on 16 vCPUs (AMD EPYC, Intel Xeon).", "r²SCAN relaxation of the stack in our DFT code, 10 runs (366 atoms): 455 to 1,833 s each on 16 vCPUs (AMD EPYC, Intel Xeon)."]}